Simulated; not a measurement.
{"formula": "AlF3", "space_group": "P4/nmm", "property": "point defect", "of": {"defect": "Si on Al's site", "site": ["Al", "2c", 0.25, 0.25, 0.0907]}, "method": {"name": "r²SCAN supercell at one k-point, searched from several starting structures in PBEsol, relaxed in VASP, given its energies by single points in our DFT code, corrected for its size, and set against HSE06's band edges", "program": "VASP 6.6.1 for the supercells' structures, with our DFT code for their energies, our DFT code for the band edges and the permittivity, and pydefect 0.10.1 for the correction", "known_error": "Twenty donors' levels were 0.15 eV from measured ones on average, but the seven deeper than 0.1 eV were 0.4 off and the worst 1.4; formation energies were 0.5 eV off for Schottky and Frenkel pairs, nearly all in halides, and a like calculation of neutral oxygen vacancies was 0.8 eV off. All those tests but the oxygen vacancies' had VASP's energies for the supercells, and not our DFT code's. The cells weren't relaxed again in our DFT code, which would usually change the energies only slightly."}, "notes": ["The remaining notes are on the crystal's structure and ground state.", "A real form can lie above another if it is made at high pressure or temperature. DFT can also misrank two forms, as r²SCAN puts rutile above anatase, and hcp Co above bcc.", "The gap of a halide in r²SCAN is typically 25 to 35% too narrow, by our tests."], "caution": "Some of these results are doubtful; see the notes after them.", "values": {"host_band_gap_eV": 10.03, "stable_charges": [1, -1], "transition_levels": [{"charges": "+1/-1", "above_valence_band_eV": 7.99, "below_conduction_band_eV": 2.04}], "formation_energy_with_fermi_level_at_valence_band_top_eV": {"+1": -5.19, "0": 3.38, "-1": 10.79}, "formation_energy_with_fermi_level_in_mid_gap_eV": -0.18, "growth_for_these_energies": {"favours_the_defect": "most", "chemical_potentials_from_elements_at_0_K_eV": {"Si": 0.0, "Al": -2.71}, "in_equilibrium_with": ["elemental Si", "solid SiF₄ from the Materials Project"]}}, "structure": {"origin_choice": 2, "cell": {"a": 10.2, "c": 7.188}, "sites": [["Al", "2c", 0.25, 0.25, 0.0907], ["Al", "2c", 0.25, 0.25, 0.5876], ["Al", "4d", 0, 0, 0], ["Al", "8i", 0.25, 0.5864, 0.6715], ["F", "2c", 0.25, 0.25, 0.3378], ["F", "2c", 0.25, 0.25, 0.8412], ["F", "4f", 0.75, 0.25, 0.2448], ["F", "8h", 0.1267, 0.8733, 0.5], ["F", "8i", 0.25, 0.0764, 0.5887], ["F", "8j", 0.1212, 0.1212, 0.0909], ["F", "16k", 0.0516, 0.6225, 0.1629]], "relaxed_in": "r²SCAN", "starting_structure": "a measured one from the Crystallography Open Database"}, "ground_state": {"method": "r²SCAN", "program": "our DFT code", "energy_above_hull_meV_per_atom": 23, "magnetic_order": "none"}, "notes_on_the_results": {"notes": ["Charges from +1 to −1 were calculated, in a supercell of 128 atoms whose images lie 12.5 Å apart. There, at one mean-value k-point, away from Γ, VASP relaxed 13 defect structures with PBEsol, and then, with r²SCAN, the best at each charge that the defect held. A relaxation stops, often at its first step in the second functional, once it is predicted to gain under 4 meV more in the first or 8 meV in the second, and that gain is counted. One that runs out of steps may have up to 50 meV left. The size correction (after Kumagai and Oba) uses a static permittivity of 4.4 to 4.8 by axis. Of three sites it is on the one that is lowest at a charge of +1, by 0.01 and 0.13 eV in PBEsol. Its other charges were started only there, and on another site its levels may differ. Of the four sites that Al has, only three were calculated.", "Aligned by the mean electrostatic potential, HSE06's valence-band top lies 1.17 eV below r²SCAN's, and its conduction-band bottom 0.25 eV above r²SCAN's, whose gap is 8.61 eV with the supercell's settings. Unless it is said below, a deep level stays put while those edges move, so its depth changes by that edge's shift.", "The formation energies and levels are from single points in our DFT code with r²SCAN, at the same k-point, on the structures that VASP relaxed: the perfect cell's and the defect's at charges of +1, 0 and −1. The elements' energies are our DFT code's too, as the chemical potentials are. The structures, the spins and the orbitals that decide which states count are VASP's. So are r²SCAN's own gap and band edges above.", "The level (+1/−1) takes more than one electron at once (negative U), and there the charge 0 lies 0.58 eV higher.", "At a charge of +1, it has 6 F at 1.71 Å, where Al had 6 F at 1.78 to 1.86 Å. At a charge of −1, it has 4 F at 1.86 to 2.11 Å, where Al had 6 F at 1.78 to 1.86 Å (of which 2 F are now 2.42 to 2.48 Å away), and 2 F atoms have moved 0.7 to 0.8 Å away from the defect's site.", "F₂ is taken as no richer than at 1000 K and 1 bar, and all else is at 0 K. With the Fermi level less than 5.19 eV above the valence-band top its energy is below zero, so it would form until it had pushed the Fermi level back.", "Only the nearest neighbours are listed, so longer bonds may be left out. HSE06 often makes so wide a gap too narrow, by a few tenths of an eV or, in the widest, by over 2 eV, so levels may lie further from one edge or both than is given, and one just inside the true gap may be missed. The edges' error also passes into the formation energies of charged states, and of those with a shallow or localised carrier.", "The remaining notes are on the crystal's structure and ground state.", "The crystal lies 23 meV per atom above another structure of this formula, a measured one (COD 1000467) in space group R-3c."]}, "run_times": {"this_property": ["Our DFT code, r²SCAN single point, 5 runs: from 34 s (64 atoms, 16 k-points) to 3.9 min (128 atoms, 1 k-point, spin-polarised) on 4 vCPUs, summing to 8.8 min.", "Our DFT code, HSE06 single point (64 atoms, 8 k-points): 1.8 min on 32 vCPUs (AMD EPYC).", "Our DFT code, r²SCAN single point with band energies (64 atoms, 36 k-points, bands at 4 k-points): 17 s on 16 vCPUs (AMD EPYC).", "Our DFT code, r²SCAN DFPT Γ-point phonons, permittivity and Born charges with their ground state (64 atoms, 16 k-points, further k-points of its own for the field's response): 3.8 min on 16 vCPUs (AMD EPYC).", "pydefect, finite-size charge corrections, 12 runs: 2 to 3 s each on 4 vCPUs (AMD EPYC), summing to 25 s.", "Its runs, timed or not, include those on the perfect crystal, and any on an element, but not those behind its hull of competing phases."]}}